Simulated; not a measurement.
{"formula": "Co2SiO4", "space_group": "Pnma", "property": "relaxed structure and ground state", "method": {"name": "BLYP", "program": "dft", "in_general": "The crystal is relaxed with density functional theory in a plane-wave PAW code, using BLYP, a GGA functional, with spin. DFT starts from a learned potential's guess (PET-MAD or PET-OMat) where that lies near the starting structure, and from the starting structure too where the guess goes far. A few collinear magnetic orders are tried wherever a moment survives, and the relaxation keeps the starting symmetry unless such an order lowers it. All this is at 0 K, for perfectly ordered crystals, without zero-point energy, spin–orbit coupling, a Hubbard U or long-range dispersion forces."}, "structure": {"cell": {"a": 10.529, "b": 6.044, "c": 4.875}, "sites": [["Co", "4a", 0, 0, 0], ["Co", "4c", 0.2194, 0.25, 0.494], ["Si", "4c", 0.4037, 0.25, 0.9301], ["O", "4c", 0.0487, 0.25, 0.7139], ["O", "4c", 0.4079, 0.25, 0.2663], ["O", "8d", 0.1649, 0.5324, 0.2845]], "relaxed_in": "BLYP", "starting_structure": "a measured one from the Crystallography Open Database", "before_relaxation": {"space_group": "Pnma", "cell": {"a": 10.3, "b": 6.003, "c": 4.782}, "sites": [["Co", "4a", 0, 0, 0], ["Co", "4c", 0.2235, 0.25, 0.4914], ["Si", "4c", 0.4051, 0.25, 0.9282], ["O", "4c", 0.0513, 0.25, 0.7156], ["O", "4c", 0.408, 0.25, 0.2671], ["O", "8d", 0.1642, 0.5336, 0.2817]]}}, "values": {"volume_Å3_per_atom": 11.08, "density_g_per_cm3": 4.49, "formation_energy_eV_per_atom": -1.623, "band_gap_eV": 0.18, "least_direct_gap_eV": 0.2, "magnetic_order": "antiferromagnetic", "net_spin_moment_μB_per_formula_unit": 0.0, "largest_atomic_spin_moment_μB": 2.46}, "measured": ["Measured at 300 K: a = 10.300 Å, b = 6.003 Å and c = 4.782 Å (Sazonov et al., Acta Crystallographica B, 2008; COD 2104226). The relaxed volume is 4.9% larger. In the measured cell, the relaxed fractional coordinates put every atom within 0.05 Å of its measured place."], "notes_on_the_results": {"notes": ["Relaxed Co₂SiO₄: space group Pnma, 28 atoms in the primitive cell, 11.08 Å³ per atom, 4.49 g/cm³", "Neighbours: Co1 has 6 O (2 at 2.12, 2 at 2.13 and 2 at 2.23 Å) [CoO₆ octahedron, angles 74 to 106°]. Co2 has 6 O at 2.07 to 2.28 Å [CoO₆ octahedron, uneven bonds, angles 70 to 111°]. Si has 4 O (1 at 1.64, 2 at 1.66 and 1 at 1.68 Å) [SiO₄ tetrahedron, angles 103 to 116°]. O1 has 1 Si at 1.68 Å and 3 Co (1 at 2.09 and 2 at 2.12 Å). O2 has 1 Si at 1.64 Å and 3 Co (2 at 2.13 and 1 at 2.27 Å). O3 has 1 Si at 1.66 Å and 3 Co (1 at 2.07, 1 at 2.23 and 1 at 2.28 Å). The shortest Co–Si distance is 2.78 Å, Co–Co 3.02 Å and Si–Si 3.70 Å.", "Formation energy: −1.623 eV per atom, from ferromagnetic hcp Co (space group P6_3/mmc), Si (space group Fd-3m) and O₂ molecules.", "Magnetism: antiferromagnetic, with no net moment. Spins are parallel out to 3.32 Å, and opposed in all of the Co1–Co2 pairs at 3.66 Å and in all at 3.70 Å. The spins form alternating (001) layers, 2.4 Å apart. The moments within atomic spheres, whose radii are about 0.4 of each atom's shortest bond and so grow with it, are Co1 ±2.46, Co2 ±2.44, O1 ±0.06, O2 ±0.12, O3 ±0.03 μB.", "This is the lowest state found from 38 collinear starts. On the structure relaxed from parallel spins, rougher runs with fewer k-points give the states these energies in meV per Co, by the share of pairs that are opposed: this order (none of Co1–Co1 at 3.01 Å, none of Co1–Co2 at 3.30 Å and all at 3.70 Å), −27; none of Co1–Co1 at 3.01 Å, all of Co1–Co2 at 3.30 Å and all at 3.70 Å, −25; none of Co1–Co1 at 3.01 Å, half of Co1–Co2 at 3.30 Å and all at 3.70 Å, −22; all of Co1–Co1 at 3.01 Å, half of Co1–Co2 at 3.30 Å and half at 3.70 Å, −11.6; parallel, 0. With each relaxed and with the full k-points, this state lies 29 meV per Co below parallel spins. The list leaves out further states, from −21 up.", "Band gap (BLYP): 0.18 eV, indirect, from the zone-boundary point k = (0.5, 0, 0) to the zone-boundary point k = (0, 0, 0.5). The least direct gap is 0.20 eV, at the zone-boundary point k = (0.5, 0, 0.5). Here k is in the reciprocal axes of the conventional cell."]}, "run_times": {"this_calculation": ["The learned potential PET-OMat, first guess at the structure, which DFT may not use (28 atoms): 12 s on 4 vCPUs (Intel Xeon).", "BLYP single point, 7 runs (28 atoms): from 26 s (36 k-points, spin-polarised) to 3.2 min (72 k-points, spin-polarised, light settings) on 4 vCPUs, summing to 11 min.", "BLYP single point, 38 runs (spin-polarised): from 15 s to 7.3 min (both of those: 28 atoms, 72 k-points, light settings) on 16 vCPUs, summing to 68 min.", "BLYP relaxation, 6 runs (28 atoms, spin-polarised): from 1.9 min (126 k-points, 8 steps) to 6.9 min (280 k-points, 7 steps) on 16 vCPUs, summing to 26 min.", "BLYP single point with band energies, 2 runs (28 atoms, 126 k-points, spin-polarised): 66 s (bands at 41 k-points) and 92 s (bands at 151 k-points) on 16 vCPUs (AMD EPYC).", "Together these used 26 vCPU-hours."]}}